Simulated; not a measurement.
{"formula": "Pb2US4I", "space_group": "C2/m", "property": "magnetic ground state among collinear orders", "method": {"name": "r²SCAN+rVV10", "program": "dft", "known_error": "On compounds of Ce, Yb and the actinides in our tests, it told rightly whether a magnet has a net moment or is an antiferromagnet in 29 of 41, and gave moments to 30 of 43 that have no magnetic order. Its competing phases and elements may have used any of our builds. Put on one zero, their energies agreed within 0.13 meV per atom in nine of ten, but about one magnetic run in fifty ended in another state."}, "notes": ["The moments are spins alone, and a site's is that within a sphere whose radius is about 0.4 of its atom's shortest bond.", "A label such as S1 counts that element's sites, in the structure's order.", "The values with spin–orbit coupling rest on a further run, with no atom moved and the spins started along c. All the others leave it out. A small change in an actinide's spin doesn't show that the coupling matters little.", "A partly filled 5f shell has several states in r²SCAN, and a calculation can end in one that is up to 0.1 eV per atom above the lowest, with another gap and another ranking of the magnetic orders.", "The moments on uranium are the spins alone, without the orbital moment, which opposes the spin and is usually as large or larger. The real moments on uranium, and their order, may be quite different, or they may vanish.", "r²SCAN puts the filled 5f levels of uranium too high and the empty ones too low, so the real gap may be much wider than r²SCAN's.", "With spin–orbit coupling a gap in r²SCAN+rVV10 is usually too narrow, so it needn't be nearer the real one than the gap without."], "caution": "Some of these results are doubtful; see the notes after them.", "structure": {"cell": {"a": 12.892, "b": 4.093, "c": 9.505, "beta": 116.13}, "sites": [["Pb", "4i", 0.2085, 0, 0.7317], ["U", "2a", 0, 0, 0], ["S", "4i", 0.1495, 0, 0.2881], ["S", "4i", 0.3876, 0, 0.0524], ["I", "2d", 0, 0.5, 0.5]], "relaxed_in": "r²SCAN+rVV10", "starting_structure": "a calculated one from the Alexandria database"}, "values": {"magnetic_order": "antiferromagnetic", "kind_of_order_is_decided_in_this_method": true, "net_moment_μB_per_formula_unit": 0.0, "site_moments_μB": {"U": [1.2, -1.2], "S1": [0.07, -0.07]}, "with_spin_orbit": {"sizes_of_spin_moments_μB": {"U": 1.08}}, "without_it_on_the_same_k_points": {"sizes_of_spin_moments_μB": {"U": 1.2}}, "list_of_orders": [{"order": "the ground state's order (spins opposed in all of the U–U pairs at 4.09 Å, half at 6.76 Å and half at 9.06 Å)", "energy_meV_per_magnetic_atom": -4.8}, {"order": "spins opposed in none of the U–U pairs at 4.09 Å, none at 6.76 Å and all at 9.06 Å", "energy_meV_per_magnetic_atom": -0.2}, {"order": "parallel spins", "energy_meV_per_magnetic_atom": 0}, {"order": "spins opposed in none of the U–U pairs at 4.09 Å, all at 6.76 Å and all at 9.06 Å", "energy_meV_per_magnetic_atom": 0.2}]}, "ground_state": {"method": "r²SCAN+rVV10", "program": "dft", "energy_above_hull_meV_per_atom": 40}, "notes_on_the_results": {"notes": ["By their coarse meshes of k-points, the list's energies can be several meV off.", "Spins are opposed in all of the U–U pairs at 4.09 Å. The spins form alternating (1 1 −1) layers, 3.7 Å apart.", "This is the lowest state found from ten collinear starts. The list's distances and energies, per U, are from rougher runs with fewer k-points, on the structure relaxed from parallel spins. With the full k-points, and relaxed only where that promised a gain, this state lies 4.8 meV per U below parallel spins. Relaxing this order promised next to no gain, so its structure is the one to which the parallel start relaxed. The list leaves out further states, from +0.3 up."]}}